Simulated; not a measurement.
{"formula": "LiU2PuS4", "space_group": "P2/m", "property": "plasma frequency and Fermi velocity", "method": {"name": "r²SCAN", "program": "The DFT code and BoltzTraP2 26.3.1", "known_error": "In our tests on 28 metals, its plasma frequencies missed the measured ones by 13% in the median and were mostly too high, most of all in the magnets Fe and FeSn, at 1.7 and 2.6 times the measured."}, "notes": ["BoltzTraP2 interpolated the bands from 1179 irreducible k-points. The sums over the Fermi surface are at 300 K, without spin–orbit coupling. The plasma frequency is Drude's, unscreened. All electrons are taken to have one mean free path λ, which isn't calculated. Correlations that make electrons heavier are left out.", "In reality an actinide's 5f bands are much changed by spin–orbit coupling and by correlation, which are left out, so these figures are only a rough guide wherever those bands reach the Fermi level.", "These are the figures of the magnetic order that is given, and can change much with that order.", "The remaining notes are on the crystal's structure and ground state.", "A partly filled 5f shell has several states in r²SCAN, and a calculation can end in one that is up to 0.1 eV per atom above the lowest, with another gap and another ranking of the magnetic orders. In our tests, r²SCAN's volumes for metals with moments on uranium, plutonium or americium ran from 6% too small to 15% too large.", "The ground state's moments on uranium and plutonium are the spins alone, without the orbital moments that spin–orbit coupling brings. The real moments on uranium and plutonium, and their order, may be quite different, and in many such metals they vanish.", "r²SCAN can give a metal moments that are too large, or that the real one lacks, and can choose the wrong order."], "caution": "The crystal's structure or ground state is in some doubt; see the notes after the results.", "structure": {"cell": {"a": 6.811, "b": 3.897, "c": 6.945, "beta": 109.21}, "sites": [["Li", "1a", 0, 0, 0], ["U", "1f", 0, 0.5, 0.5], ["U", "1g", 0.5, 0, 0.5], ["Pu", "1e", 0.5, 0.5, 0], ["S", "2m", 0.245, 0, 0.7559], ["S", "2n", 0.2417, 0.5, 0.2427]], "relaxed_in": "r²SCAN", "starting_structure": "a calculated one from the Alexandria database"}, "values": {"plasma_frequency_eV": 1.38, "rms_fermi_velocity_1e5_m_per_s": 2.07, "resistivity_times_mean_free_path_1e-16_ohm_m2": 57.6, "lowest_plasma_frequency_eV": 0.61, "highest_plasma_frequency_eV": 1.86, "resistivity_times_mean_free_path_along_best_axis_1e-16_ohm_m2": 30.7, "resistivity_times_mean_free_path_along_worst_axis_1e-16_ohm_m2": 335}, "ground_state": {"method": "r²SCAN", "program": "dft", "energy_above_hull_meV_per_atom": 38, "magnetic_order": "antiferromagnetic"}, "notes_on_the_results": {"notes": ["The plasma frequency is 1.86 eV along b, 1.38 along [101] and 0.61 along [10−1], with a root mean square of 1.38. On their own k-mesh, these sums have 0.37 states per eV and atom at the Fermi level.", "The resistivity times λ is 30.7 × 10⁻¹⁶ Ω m² along b, 60.5 at 2° from [101] and 335 along [10−1], with a harmonic mean of 57.6.", "The remaining notes are on the crystal's structure and ground state.", "In its magnetic order, a distortion shifts atoms by up to 0.02 Å, which is averaged out in the structure that is given.", "DFT can miss strong correlation in the 5f bands of uranium and plutonium, so the real states at the Fermi level may be quite different.", "Spin–orbit coupling takes the ground state's density of states at the Fermi level from 0.40 to 0.72 per eV per atom. So large a change may come from a sharp peak, and is then unreliable."]}, "run_times": {"this_property": ["r²SCAN single point with band energies, 8 runs (16 atoms, 320 k-points, spin-polarised): from 7.7 min (bands at 65 k-points) to 15 min (bands at 589 k-points) on 16 vCPUs (Intel Xeon), summing to 88 min.", "BoltzTraP2, band interpolation and Boltzmann transport, 4 runs (16 atoms, 20 bands): from 6 s (65 irreducible k-points) to 8 s (1,179 irreducible k-points) on 4 vCPUs (AMD EPYC), summing to 26 s.", "Together these used 23 vCPU-hours."]}}